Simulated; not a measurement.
{"formula": "C24H26Cr", "space_group": "P-1", "property": "relaxed structure and formation energy", "method": {"name": "r²SCAN+rVV10", "program": "dft", "known_error": "On molecular and organic crystals with hydrogen in our tests, none with a Hubbard U, it put 14 formation energies 0.1 eV per atom below their measured enthalpies, and made volumes 5% too small, on average. Its competing phases and elements may have used any of our builds. Put on one zero, their energies agreed within 0.13 meV per atom in nine of ten, but about one magnetic run in fifty ended in another state."}, "notes": ["DFT took every step of the relaxation. No distortion of lower symmetry was looked for, except any that an order of spins or orbitals brings, so the crystal may be unstable against one.", "The hull is built from a list of measured and predicted phases of these elements, in the same method. Most of those were relaxed by a learned potential and then loosely by DFT, which in a few left the potential's cell as it was.", "In our tests the cohesive energies of 22 transition metals missed by 0.4 eV per atom on average, and a compound carries its elements' errors in proportion.", "The formation energy leaves out zero-point energy, which matters with so much hydrogen.", "The cohesive energy is relative to free atoms, and not to free molecules.", "An organic compound can lie far above the hull and still keep, since its bonds change only over high barriers.", "The groups are judged by their atoms' distances, and leave out bonds to metals.", "A label such as C1 counts that element's sites, in the structure's order.", "Our list of phases has no other structure of this formula, so none was compared.", "Its gap is called direct or indirect in the zone of the magnetic cell, which is twice as large as the crystal's primitive cell and folds its bands.", "Without a U, the gap in r²SCAN+rVV10 of a compound with moments on an open d shell can be several times too narrow.", "r²SCAN+rVV10 can choose the wrong magnetic order, or give one to a crystal that really has none."], "structure": {"cell": {"a": 7.25, "b": 8.342, "c": 8.544, "alpha": 70.46, "beta": 75.21, "gamma": 71.9}, "sites": [["Cr", "1a", 0, 0, 0], ["C", "2i", 0.1692, 0.1329, 0.2448], ["C", "2i", 0.1777, 0.3547, 0.8446], ["C", "2i", 0.1886, 0.4171, 0.671], ["C", "2i", 0.219, 0.0674, 0.0928], ["C", "2i", 0.2258, 0.1725, 0.9198], ["C", "2i", 0.2443, 0.3016, 0.5699], ["C", "2i", 0.2872, 0.8877, 0.0933], ["C", "2i", 0.2853, 0.0537, 0.8156], ["C", "2i", 0.3069, 0.7371, 0.249], ["C", "2i", 0.2921, 0.1209, 0.6403], ["C", "2i", 0.3166, 0.8768, 0.9254], ["C", "2i", 0.3834, 0.7134, 0.8696], ["H", "2i", 0.0714, 0.0637, 0.3469], ["H", "2i", 0.097, 0.2729, 0.2159], ["H", "2i", 0.135, 0.4452, 0.9212], ["H", "2i", 0.1546, 0.5574, 0.6115], ["H", "2i", 0.1635, 0.7285, 0.3283], ["H", "2i", 0.3752, 0.6127, 0.2183], ["H", "2i", 0.2499, 0.3552, 0.4348], ["H", "2i", 0.3023, 0.1131, 0.2941], ["H", "2i", 0.3173, 0.6094, 0.9587], ["H", "2i", 0.3333, 0.0322, 0.562], ["H", "2i", 0.3452, 0.7368, 0.7467], ["H", "2i", 0.3991, 0.7516, 0.3242], ["H", "2i", 0.4566, 0.338, 0.1419]], "relaxed_in": "r²SCAN+rVV10", "before_relaxation": {"source": "a measured one from the Crystallography Open Database", "space_group": "P-1", "cell": {"a": 7.372, "b": 8.565, "c": 8.586, "alpha": 69.98, "beta": 74.03, "gamma": 73.59}, "sites": [["Cr", "1a", 0, 0, 0], ["C", "2i", 0.1571, 0.1203, 0.2546], ["C", "2i", 0.1777, 0.3449, 0.8579], ["C", "2i", 0.1971, 0.4081, 0.6853], ["C", "2i", 0.2088, 0.0597, 0.1015], ["C", "2i", 0.2226, 0.1637, 0.9309], ["C", "2i", 0.2537, 0.3021, 0.5822], ["C", "2i", 0.2717, 0.8846, 0.0974], ["C", "2i", 0.2839, 0.0553, 0.8243], ["C", "2i", 0.2885, 0.7342, 0.2515], ["C", "2i", 0.2968, 0.1278, 0.6475], ["C", "2i", 0.306, 0.8828, 0.93], ["C", "2i", 0.3751, 0.7248, 0.8679], ["H", "2i", 0.0773, 0.0486, 0.3461], ["H", "2i", 0.085, 0.2382, 0.2281], ["H", "2i", 0.1355, 0.4191, 0.9274], ["H", "2i", 0.171, 0.5277, 0.6355], ["H", "2i", 0.2015, 0.7647, 0.3505], ["H", "2i", 0.2535, 0.6394, 0.2354], ["H", "2i", 0.2631, 0.3506, 0.4636], ["H", "2i", 0.2751, 0.1139, 0.2901], ["H", "2i", 0.2986, 0.6398, 0.9393], ["H", "2i", 0.3348, 0.0571, 0.5747], ["H", "2i", 0.3597, 0.7555, 0.7506], ["H", "2i", 0.4216, 0.7005, 0.269], ["H", "2i", 0.4885, 0.3223, 0.1263]]}}, "values": {"formation_energy_eV_per_atom": -0.043, "energy_above_hull_meV_per_atom": 122, "cohesive_energy_eV_per_atom": 4.94, "band_gap_eV": 1.01, "gap_is_direct": false, "least_direct_gap_eV": 1.03, "density_g_per_cm3": 1.33, "volume_Å3_per_atom": 8.95, "magnetic_order": "antiferromagnetic", "kind_of_order_is_decided_in_this_method": true, "net_moment_μB_per_formula_unit": 0.0, "covalent_groups_of_non_metals_per_formula_unit": {"C12H13": 2}, "dimensions_of_bonding": 0, "is_polar": false, "nearest_neighbours_Å": {"C–H": 1.08, "C–C": 1.39, "Cr–C": 2.23}, "neighbours": {"Cr": "10 C (6 at 2.23, 2 at 2.32 and 2 at 2.33 Å)", "C1, C9 and C12": "3 H at 1.09 to 1.10 Å and 1 C at 1.49 Å", "C2, C3, C6 and C10": "1 H at 1.08 Å and 2 C at 1.39 to 1.41 Å (C–C–C 119 to 121°)", "C4, C5, C7, C8 and C11": "3 C at 1.41 to 1.49 Å and 1 Cr at 2.23 to 2.33 Å", "H1, H2, H3, H4, H5, H6, H7, H8, H9, H10, H11, H12 and H13": "1 C at 1.08 to 1.10 Å"}, "lowest_mixture_of_other_formulas": [{"formula": "CH4", "space_group": "I-43m", "share_of_atoms": 0.637, "formation_energy_eV_per_atom": -0.258, "structure_is_from": "the Materials Project"}, {"formula": "C", "share_of_atoms": 0.33}, {"formula": "Cr3C2", "space_group": "Pnma", "share_of_atoms": 0.033, "formation_energy_eV_per_atom": -0.038, "structure_is_from": "the Materials Project"}], "energy_above_that_mixture_meV_per_atom": 122}, "measured": ["Measured at 173 K: a = 7.372 Å, b = 8.565 Å, c = 8.586 Å, α = 69.98°, β = 74.03° and γ = 73.59° (Meredith et al., Organometallics, 2008; COD 4071920). The relaxed volume is 4.8% smaller. In the measured cell, the relaxed fractional coordinates put every atom but H within 0.15 Å of its measured place, and every H within 0.85 Å. A measured place of H is often rough, above all where it was found with X-rays, which hardly see H and put it too near the atom that it is bonded to."], "notes_on_the_results": {"notes": ["The strongest bonds, judged by their lengths, form separate CrC₂₄H₂₆ groups, and the shortest contact between those is H–H at 2.20 Å. Between atoms other than H it is C–C at 3.39 Å.", "Started from a learned potential's guess instead, DFT ends with 20 of the 51 atoms over 0.15 Å from the places that are given, by up to 0.66 Å for H, in a cell that is strained by up to 4%, and with other spins. That is 78 meV higher for all 51 atoms together, though on another k-mesh.", "The formation energy is relative to antiferromagnetic bcc Cr, graphite and H₂ molecules.", "The spins lie 7.3 Å or more apart and hardly couple, so they would be paramagnetic at all but the lowest temperatures."]}, "run_times": {"relaxation_and_ground_state": ["The learned potential PET-OMat, first guess at the structure, which DFT may not use (51 atoms): 47 s on 4 vCPUs (AMD EPYC).", "r²SCAN+rVV10 single point, 33 runs: from 4 s (51 atoms, 24 k-points, light settings) to 85 s (51 atoms, 96 k-points, spin-polarised) on 16 vCPUs, summing to 13 min.", "r²SCAN+rVV10 relaxation, 15 runs: from 20 s (51 atoms, 96 k-points, spin-polarised, 2 steps) to 1.8 min (51 atoms, 48 k-points, spin-polarised, 7 steps) on 16 vCPUs, summing to 14 min.", "r²SCAN+rVV10 single point with band energies, 3 runs (102 atoms, 48 k-points, spin-polarised): from 77 s (bands at 15 k-points) to 3.4 min (bands at 77 k-points) on 16 vCPUs (Intel Xeon), summing to 7.6 min.", "Together these used 9.2 vCPU-hours."]}}